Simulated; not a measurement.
{"formula": "Nb5Ru6Zn", "space_group": "Cmmm", "property": "orbital make-up of the electronic states", "method": {"name": "r²SCAN, with Löwdin's projections of the states", "program": "our DFT code", "known_error": "In our tests on 61 crystals, our DFT code and VASP agreed within 0.05 eV on a centre and 1 point on a share nine times in ten, but another choice of orbitals often changes a share by 10 to 60% of itself, and typically moves a centre by 0.1 eV, or by 0.3 for an early metal's d and 0.7 for a metal's p."}, "notes": ["Our DFT code projects the states on free atoms' orbitals, made orthogonal by Löwdin's method, and our own script averages over energy, so counts and shares are approximate.", "A shell's centre is the mean energy of the middle 80% of its filled states, over all its element's atoms, and its marks are the means around their 10% and 90% points. Its count includes its share of the bonds, so a formally empty shell has one too.", "In our tests against measurement (in arXiv:1505.05245 and arXiv:2007.11150), r²SCAN put the d states of Zn and Cd 1.6 to 3.2 eV too high.", "Energies are from the Fermi level, and states are counted down to −12 eV, or −17 for Nb 4d and Zn 3d. A shell may have gaps between its marks, so its centre is a mean and needn't be a level. Weight in a distant band can pull a mark far out, and the centre too.", "Densities of states are of both spins, and are converged to about 5%, except beside narrow peaks and in dips. Those at the Fermi level are averaged over about 0.1 eV, so beside a steep edge they take in its tail.", "The rest of the states lies in shells that aren't named, such as most elements' outer s, or in no orbital, as between the atoms. Most metals' empty p shells aren't projected on, so their neighbours' counts and shares take in part of that weight."], "values": {"filled_shells": {"Nb 4d": {"electrons_per_atom": 4.1, "centre_eV": -3.43, "lower_mark_eV": -5.3, "upper_mark_eV": -0.9}, "Ru 4d": {"electrons_per_atom": 7.3, "centre_eV": -3.3, "lower_mark_eV": -5.1, "upper_mark_eV": -1.5}, "Zn 3d": {"electrons_per_atom": 10.0, "centre_eV": -7.45, "lower_mark_eV": -7.5, "upper_mark_eV": -6.8}}, "states_at_the_fermi_level_per_eV_per_atom": 0.86, "mean_states_per_eV_per_atom_in_ranges_from_the_fermi_level": {"−1.5 to 0 eV": 0.45, "−0.3 to 0 eV": 0.59, "0 to 0.3 eV": 0.92, "0 to 1.5 eV": 1.28}, "shares_at_the_fermi_level_percent": {"Nb 4d": 49, "Ru 4d": 43, "the rest": 8}, "states_at_the_fermi_level_per_eV_per_atom_of_its_element": {"Nb 4d": 1.02, "Ru 4d": 0.74, "Zn 3d": 0.006}}, "structure": {"cell": {"a": 4.37, "b": 13.122, "c": 6.415}, "sites": [["Nb", "2a", 0, 0, 0], ["Nb", "4i", 0, 0.3323, 0], ["Nb", "4j", 0, 0.3403, 0.5], ["Ru", "4l", 0, 0.5, 0.2537], ["Ru", "8n", 0, 0.1682, 0.2608], ["Zn", "2d", 0, 0, 0.5]], "relaxed_in": "r²SCAN", "starting_structure": "a calculated one from the Alexandria database"}, "ground_state": {"method": "r²SCAN", "program": "our DFT code", "energy_above_hull_meV_per_atom": 34, "magnetic_order": "none"}, "notes_on_the_results": {"notes": ["Within 1.5 eV of the Fermi level the density of states, per eV and atom and averaged over about 0.1 eV, is highest (1.64) at +0.75 eV. Within 1.5 eV of the Fermi level it is lowest (0.26) at −0.55 eV."]}, "run_times": {"this_property": ["Our DFT code, r²SCAN single point with density of states (12 atoms, 486 k-points, 2,560-point k-mesh for the density of states): 68 s on 16 vCPUs (AMD EPYC)."]}}